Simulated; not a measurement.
{"material": "amorphous Zr₅₄Y₂₆Mg₁₁Nb₉ oxide", "family": "amorphous high-κ oxides", "design": {"base": "Zr", "second": "Y", "second_percent": 26, "third": "Nb", "third_percent": 9, "fourth": "Mg", "fourth_percent": 11, "nitrogen": 0}, "nominal_atomic_percent": {"Mg": 3.92, "Nb": 3.21, "O": 64.35, "Y": 9.27, "Zr": 19.25}, "method": "One cell of this glass, which learned potentials quenched from the melt and DFT then relaxed. One cell's values scatter about the glass's. Springs kept the hot anions from pairing. So fast a quench leaves more disorder than a real glass has, and the composition may really crystallise or unmix. VASP then calculated the cells in r²SCAN+rVV10 at one k-point, without spin. A cell counts as relaxed if no force is over 0.15 eV/Å. A learned potential proposes how the ions follow a strain or a field, and directions in which it slides are pinned. That can leave one cell's modulus a fifth too high. The moduli are Voigt's averages, an upper bound. Neighbours are counted within 1.32 times the cation's usual distance to its three nearest anions, and their means are over the cations. The mean bond length averages each kind of bond's median. The formation energy is from the elements' crystals and molecules, whose runs had their own cutoff and k-meshes, with no correction. The electrons' responses are plain r²SCAN's. The spectrum is of independent electrons on a finer mesh, with the empty bands raised by HSE06's shift. Tauc's line is fitted where α is 30,000 to 200,000 per cm, and no gap is given where it ends well below the cells' lowest transitions. The index is at 633 nm, from ε∞ in a finite field, with that spectrum's dispersion.", "check_against_measurements": {"summary": "Against measurements on dense films and bulk glasses of oxides and oxynitrides, this method's mean error, and its root-mean-square error in a change, were: density 1% low and 5% (45 cases); Young's modulus 18% low and 21% (29 cases); index 1% high and 3% (34 cases); dielectric constant κ 3% low and 37% (76 cases); Tauc gap 13% low and 23% (31 cases, and 1 with no value). Over amorphous materials of all sorts, they were 1% high and 2% for 50 bond lengths, and 1% high and 13% for 53 coordination numbers. No formation energy or thermal conductivity was compared.", "properties": {"density": {"bar": "met", "least_change_taken_as_resolved": "12%"}, "Young's modulus": {"bar": "missed, with an error in a change of 21% (23% among films), against a bar of 11% and 64% for predicting no change", "least_change_taken_as_resolved": "26%"}, "refractive index": {"bar": "missed, with an error in a change of 4.1% among films, against a bar of 3.5% and 19% for predicting no change", "least_change_taken_as_resolved": "7%"}, "dielectric constant κ": {"bar": "missed, with an error in a change of 37% (45% among films), against a bar of 15% and 90% for predicting no change", "least_change_taken_as_resolved": "57%"}, "Tauc gap": {"bar": "missed, with an error in a change of 23%, against a bar of 9% and 39% for predicting no change", "least_change_taken_as_resolved": "26%"}, "mean bond length": {"bar": "missed, with an error in a change of 2.7% among films, against a bar of 2% and 22% for predicting no change", "least_change_taken_as_resolved": "4%"}, "mean coordination number": {"bar": "missed, with an error in a change of 13% (15% among films), against a bar of 10% and 69% for predicting no change", "least_change_taken_as_resolved": "17%"}}}, "known_limit": "In the comparison with measurements, five of nine films with much La or Zr had a calculated κ of 1.6 to 1.8 times the measured one, though two of LaLuO₃ had a third too little. So a rise in κ that comes from adding either may not be real.", "atoms_in_the_cell": {"Mg": 4, "Nb": 3, "O": 63, "Y": 9, "Zr": 19}, "density_g_per_cm3": 5.27, "youngs_modulus_gpa": 143.699, "mean_coordination": 6.314, "mean_bond_length_angstrom": 2.165, "formation_energy_ev_per_atom": -3.612, "static_dielectric_constant": 21.741, "refractive_index": 2.115, "tauc_gap_ev": 4.709, "bulk_modulus_gpa": 127.791, "shear_modulus_gpa": 54.739, "electronic_dielectric_constant": 4.322, "hse06_gap_between_levels_at_gamma_ev": 4.795, "failures": [], "structure_from_the_learned_potential": {"cubic_cell_side_angstrom": 10.733, "positions_angstrom": {"Mg": [[7.003, 0.798, 8.925], [7.676, 10.399, 6.084], [1.85, 1.708, 1.639], [2.692, 5.395, 1.285]], "Nb": [[6.871, 4.934, 8.364], [0.049, 9.735, 0.842], [1.723, 2.486, 4.832]], "O": [[3.102, 7.471, 8.027], [8.169, 4.099, 3.002], [0.397, 2.705, 6.615], [7.356, 1.838, 10.586], [2.165, 8.263, 4.747], [0.618, 9.417, 7.266], [5.953, 9.324, 6.653], [10.685, 4.241, 9.021], [2.245, 6.832, 10.644], [9.338, 0.765, 5.821], [3.653, 9.786, 2.445], [1.649, 1.188, 8.775], [1.218, 0.587, 5.229], [8.33, 7.25, 5.383], [0.47, 6.419, 5.521], [5.046, 4.373, 7.979], [6.892, 1.186, 7.04], [6.715, 5.667, 6.458], [1.257, 8.43, 2.185], [8.339, 1.576, 2.573], [7.821, 6.99, 0.611], [5.761, 1.172, 4.657], [9.879, 0.456, 0.135], [5.891, 7.166, 8.78], [3.176, 1.642, 0.211], [6.809, 6.214, 3.202], [2.029, 4.319, 5.313], [0.073, 6.749, 7.996], [8.606, 8.973, 7.225], [4.845, 6.951, 0.749], [3.482, 4.265, 10.687], [0.056, 2.707, 3.795], [0.838, 0.199, 2.373], [5.794, 3.795, 1.929], [7.559, 9.975, 4.159], [2.704, 2.036, 3.362], [3.508, 10.314, 7.588], [4.012, 6.299, 5.675], [1.867, 9.722, 10.635], [9.668, 6.096, 3.29], [1.111, 5.198, 2.362], [5.067, 4.258, 4.471], [9.194, 9.612, 1.98], [10.334, 8.821, 4.34], [3.484, 2.291, 6.15], [4.405, 9.292, 10.426], [5.317, 8.178, 4.242], [3.866, 10.363, 4.97], [6.369, 4.736, 10.216], [9.469, 1.326, 8.292], [10.376, 8.238, 10.5], [2.457, 4.619, 7.921], [7.496, 3.194, 5.203], [9.413, 4.536, 6.204], [5.865, 1.021, 2.022], [3.154, 6.648, 2.735], [5.006, 1.299, 8.938], [7.211, 9.923, 10.049], [8.195, 6.323, 8.467], [7.938, 3.437, 8.36], [0.514, 2.946, 0.824], [9.051, 4.527, 0.621], [6.527, 9.196, 1.809]], "Y": [[3.985, 6.01, 9.321], [9.712, 6.202, 9.942], [1.406, 8.201, 8.963], [3.826, 8.45, 6.244], [9.743, 0.384, 3.744], [1.89, 3.234, 9.607], [8.152, 8.081, 3.209], [5.166, 2.689, 0.152], [9.423, 2.574, 10.111]], "Zr": [[8.118, 5.216, 4.825], [7.083, 7.704, 7.094], [8.76, 2.549, 6.633], [6.593, 2.571, 3.4], [7.223, 5.186, 1.403], [4.844, 0.816, 6.574], [4.815, 6.287, 3.832], [3.993, 4.345, 6.205], [5.478, 10.159, 3.534], [6.282, 8.22, 10.631], [10.227, 4.061, 2.348], [0.962, 6.916, 3.585], [3.423, 0.151, 9.534], [2.144, 9.981, 3.809], [3.213, 8.272, 1.101], [7.615, 0.202, 1.144], [0.624, 4.924, 7.012], [0.393, 0.701, 7.293], [10.196, 8.079, 6.224]]}}, "structure_relaxed_by_dft": {"cubic_cell_side_angstrom": 10.727, "positions_angstrom": {"Mg": [[7.023, 0.785, 8.92], [7.678, 10.409, 6.074], [1.855, 1.713, 1.636], [2.681, 5.365, 1.285]], "Nb": [[6.87, 4.951, 8.354], [0.048, 9.726, 0.842], [1.725, 2.486, 4.836]], "O": [[3.106, 7.444, 8.016], [8.144, 4.1, 2.995], [0.422, 2.706, 6.613], [7.35, 1.84, 10.576], [2.175, 8.234, 4.737], [0.619, 9.406, 7.263], [5.94, 9.366, 6.652], [10.688, 4.243, 9.009], [2.248, 6.812, 10.636], [9.344, 0.77, 5.823], [3.643, 9.767, 2.449], [1.643, 1.176, 8.775], [1.217, 0.583, 5.218], [8.335, 7.257, 5.383], [0.467, 6.407, 5.508], [5.053, 4.37, 7.968], [6.906, 1.21, 7.038], [6.702, 5.677, 6.443], [1.241, 8.415, 2.177], [8.339, 1.588, 2.569], [7.834, 7.0, 0.62], [5.742, 1.17, 4.665], [9.889, 0.453, 0.125], [5.89, 7.178, 8.767], [3.181, 1.633, 0.21], [6.81, 6.219, 3.205], [2.034, 4.323, 5.295], [0.077, 6.753, 7.986], [8.593, 8.986, 7.218], [4.858, 6.933, 0.776], [3.48, 4.253, 10.673], [0.051, 2.712, 3.806], [0.844, 0.2, 2.364], [5.773, 3.811, 1.914], [7.558, 9.978, 4.153], [2.703, 2.067, 3.355], [3.478, 10.289, 7.587], [4.009, 6.275, 5.654], [1.867, 9.705, 10.634], [9.659, 6.085, 3.291], [1.104, 5.175, 2.364], [5.09, 4.233, 4.458], [9.186, 9.614, 1.978], [10.348, 8.846, 4.349], [3.48, 2.282, 6.148], [4.395, 9.261, 10.418], [5.31, 8.167, 4.256], [3.847, 10.352, 4.974], [6.356, 4.758, 10.202], [9.459, 1.324, 8.294], [10.376, 8.236, 10.476], [2.469, 4.613, 7.905], [7.5, 3.194, 5.198], [9.406, 4.536, 6.212], [5.854, 1.031, 2.031], [3.139, 6.636, 2.73], [5.012, 1.276, 8.923], [7.213, 9.917, 10.058], [8.193, 6.339, 8.447], [7.941, 3.454, 8.37], [0.514, 2.947, 0.823], [9.035, 4.523, 0.61], [6.518, 9.192, 1.818]], "Y": [[3.992, 5.999, 9.323], [9.709, 6.203, 9.936], [1.417, 8.194, 8.949], [3.814, 8.43, 6.238], [9.742, 0.396, 3.744], [1.892, 3.223, 9.583], [8.157, 8.08, 3.203], [5.165, 2.681, 0.146], [9.421, 2.574, 10.109]], "Zr": [[8.116, 5.217, 4.823], [7.071, 7.721, 7.081], [8.742, 2.55, 6.642], [6.547, 2.597, 3.416], [7.211, 5.196, 1.397], [4.848, 0.792, 6.591], [4.819, 6.277, 3.819], [3.988, 4.333, 6.207], [5.466, 10.149, 3.54], [6.278, 8.224, 10.642], [10.202, 4.046, 2.346], [0.974, 6.885, 3.576], [3.417, 0.139, 9.533], [2.127, 9.962, 3.818], [3.203, 8.256, 1.109], [7.605, 0.217, 1.164], [0.623, 4.923, 7.0], [0.385, 0.695, 7.283], [10.187, 8.07, 6.223]]}}, "run_times": ["melt and quench on the learned potential PET-MAD-S 1.6 (with VASP's single points, to correct its pressure), 6 runs (98 to 102 atoms): 4,869 to 6,818 s each on 4 vCPUs (AMD EPYC, Intel Xeon).", "r²SCAN+rVV10 relaxation in VASP, 6 runs (98 to 102 atoms): 230 to 1,681 s each on 16 vCPUs (AMD EPYC, Intel Xeon).", "r²SCAN response to a field in VASP, 4 runs (98 atoms): 1,162 to 2,359 s each on 16 vCPUs (AMD EPYC, Intel Xeon).", "r²SCAN+rVV10 force constants in VASP, 4 runs (98 atoms): 422 to 754 s each on 16 vCPUs (AMD EPYC, Intel Xeon).", "r²SCAN+rVV10 elastic constants in VASP, 6 runs (98 to 102 atoms): 835 to 1,465 s each on 16 vCPUs (AMD EPYC).", "HSE06 levels in VASP, 4 runs (98 atoms): 310 to 401 s each on 16 vCPUs (AMD EPYC).", "r²SCAN optical spectrum in VASP, 4 runs (98 atoms): 785 to 1,241 s each on 16 vCPUs (AMD EPYC)."]}